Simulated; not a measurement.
{"series": "Monolayers with Ta on the site of a cation", "what_changes": "the host", "about": "These values are gathered from the members' own records, and the series may have further members that aren't given here. A pair of members is compared in the methods that have both. The methods disagree on it if two put it in opposite orders, each by more than any stated margin, and it's otherwise too close to tell if one is within that margin. Signs are counted likewise. A percentage is null where the mean size is within the margin. Agreement between methods doesn't show that they're right.", "quantities": [{"quantity": "the neutral defect's formation energy, with every element from its own phase, in eV", "methods_and_checks": ["Plane-wave DFT, of single defects or pairs in free-standing monolayers, in cells of 72 to 252 sites at Γ, with no spin–orbit coupling. Each charge's lowest shape and spin was searched for, and charged cells are corrected to a lone defect. HSE06, r²SCAN+rVV10 and rev-vdW-DF2 are relaxed on their own lattices. The screened hybrid, whose exact exchange follows the sheet's screening, is a single point on HSE06's structure. X_Y is X on a site of Y, v a vacancy, ad an adatom and i an interstitial. The levels missed their lab check, by about 15% of the gap against 12 that were measured on substrates, and ordered those no better than chance. HSE06's type of doping was right in 24 of 26 cases. No formation energy was checked against a measurement."], "members": [{"member": "Ta_Mo in MoS₂", "HSE06": -0.32, "r²SCAN+rVV10": -0.35, "rev-vdW-DF2": -0.19}, {"member": "Ta_W in WS₂", "HSE06": -0.5, "r²SCAN+rVV10": -0.57, "rev-vdW-DF2": -0.42}, {"member": "Ta_W in WSe₂", "note": "The defect overlaps its images, so this value depends on the cell's size. In r²SCAN+rVV10 it moves by +0.13 eV from Γ to the zone's boundary. In rev-vdW-DF2 a carrier spreads over the cell, unlike in HSE06.", "HSE06": -0.7, "r²SCAN+rVV10": -0.75, "rev-vdW-DF2": -0.61}, {"member": "Ta_Mo in MoSe₂", "HSE06": -0.33, "r²SCAN+rVV10": -0.3, "rev-vdW-DF2": -0.2}, {"member": "Ta_Mo in MoTe₂", "HSE06": -0.24, "r²SCAN+rVV10": -0.16, "rev-vdW-DF2": -0.07}, {"member": "Ta_B in h-BN", "note": "The defect bends or strains the whole cell, so its energies depend on the cell's size, and a substrate would change them.", "HSE06": 6.43, "r²SCAN+rVV10": 6.47, "rev-vdW-DF2": 6.52}, {"member": "Ta_In in InSe", "HSE06": 2.22, "r²SCAN+rVV10": 2.36, "rev-vdW-DF2": 2.32}, {"member": "Ta_Hf in HfS₂", "HSE06": 2.4, "r²SCAN+rVV10": 2.43, "rev-vdW-DF2": 2.16}, {"member": "Ta_Zr in ZrS₂", "HSE06": 2.34, "r²SCAN+rVV10": 2.32, "rev-vdW-DF2": 2.01}, {"member": "Ta_Hf in HfSe₂", "HSE06": 2.36, "r²SCAN+rVV10": 2.4, "rev-vdW-DF2": 2.11}, {"member": "Ta_Zr in ZrSe₂", "HSE06": 2.37, "r²SCAN+rVV10": 2.38, "rev-vdW-DF2": 2.04}, {"member": "Ta_Pt in PtSe₂", "note": "Its reservoir is a metal that HSE06 suits poorly.", "HSE06": -0.34, "r²SCAN+rVV10": -0.57, "rev-vdW-DF2": -0.43}, {"member": "Ta_Pt in PtS₂", "note": "Its reservoir is a metal that HSE06 suits poorly.", "HSE06": -1.0, "r²SCAN+rVV10": -1.22, "rev-vdW-DF2": -1.07}, {"member": "Ta_Sn in SnS₂", "HSE06": -1.39, "r²SCAN+rVV10": -1.21, "rev-vdW-DF2": -1.32}, {"member": "Ta_Sn in SnSe₂", "note": "The defect overlaps its images, so this value depends on the cell's size. In r²SCAN+rVV10 it moves by +0.13 eV from Γ to the zone's boundary.", "HSE06": -1.03, "r²SCAN+rVV10": -0.87, "rev-vdW-DF2": -1.02}, {"member": "Ta_Pd in PdSe₂", "note": "Its reservoir is a metal that HSE06 suits poorly.", "HSE06": 1.19, "r²SCAN+rVV10": 0.58, "rev-vdW-DF2": 0.67}, {"member": "Ta_Ga in GaSe", "HSE06": 2.52, "r²SCAN+rVV10": 2.61, "rev-vdW-DF2": 2.67}, {"member": "Ta_Ga in GaS", "HSE06": 2.29, "r²SCAN+rVV10": 2.39, "rev-vdW-DF2": 2.41}, {"member": "Ta_Mo in MoSi₂N₄", "HSE06": -0.44, "r²SCAN+rVV10": -0.55, "rev-vdW-DF2": -0.47}, {"member": "Ta_W in WSi₂N₄", "HSE06": -0.41, "r²SCAN+rVV10": -0.53, "rev-vdW-DF2": -0.44}, {"member": "Ta_Mo in MoSSe", "HSE06": -0.36, "r²SCAN+rVV10": -0.35, "rev-vdW-DF2": -0.2}, {"member": "Ta_W in WSSe", "HSE06": -0.62, "r²SCAN+rVV10": -0.66, "rev-vdW-DF2": -0.5}, {"member": "Ta_W in WTe₂", "HSE06": -0.85, "r²SCAN+rVV10": -0.86, "rev-vdW-DF2": -0.69}, {"member": "Ta_Pd in PdS₂", "note": "Its reservoir is a metal that HSE06 suits poorly.", "HSE06": 0.67, "r²SCAN+rVV10": 0.1, "rev-vdW-DF2": 0.18}, {"member": "Ta_Zr in ZrNCl", "note": "A carrier spreads over the cell, so this value depends on the cell's size. In r²SCAN+rVV10 it moves by +0.23 eV from Γ to the zone's boundary.", "HSE06": 2.35, "r²SCAN+rVV10": 2.26, "rev-vdW-DF2": 2.05}, {"member": "Ta_Ti in TiS₃", "note": "The defect overlaps its images, so this value depends on the cell's size. In r²SCAN+rVV10 it moves by +0.18 eV from Γ to the zone's boundary. In rev-vdW-DF2 a carrier spreads over the cell, unlike in HSE06.", "HSE06": 0.87, "r²SCAN+rVV10": 0.78, "rev-vdW-DF2": 0.63}], "agreement": {"margin": 0.1, "all methods": {"on_each_member's_sign": {"agree": 24, "disagree": 0, "too_close_to_tell": 2}, "on_each_pair's_order": {"agree": 275, "disagree": 7, "too_close_to_tell": 43}}, "r²SCAN+rVV10 against HSE06": {"on_each_member's_sign": {"agree": 25, "disagree": 0, "too_close_to_tell": 1}, "on_each_pair's_order": {"agree": 278, "disagree": 1, "too_close_to_tell": 46}, "mean_difference": -0.0519, "mean_absolute_difference_as_percent_of_the_mean_size": 8.7, "mean_absolute_difference_in_changes_between_members_as_percent_of_their_mean_size": 10.0}, "rev-vdW-DF2 against HSE06": {"on_each_member's_sign": {"agree": 25, "disagree": 0, "too_close_to_tell": 1}, "on_each_pair's_order": {"agree": 277, "disagree": 6, "too_close_to_tell": 42}, "mean_difference": -0.0515, "mean_absolute_difference_as_percent_of_the_mean_size": 12.3, "mean_absolute_difference_in_changes_between_members_as_percent_of_their_mean_size": 12.5}}}, {"quantity": "the (+1/0) level, in eV above the middle of each method's own gap", "methods_and_checks": ["Plane-wave DFT, of single defects or pairs in free-standing monolayers, in cells of 72 to 252 sites at Γ, with no spin–orbit coupling. Each charge's lowest shape and spin was searched for, and charged cells are corrected to a lone defect. HSE06, r²SCAN+rVV10 and rev-vdW-DF2 are relaxed on their own lattices. The screened hybrid, whose exact exchange follows the sheet's screening, is a single point on HSE06's structure. X_Y is X on a site of Y, v a vacancy, ad an adatom and i an interstitial. The levels missed their lab check, by about 15% of the gap against 12 that were measured on substrates, and ordered those no better than chance. HSE06's type of doping was right in 24 of 26 cases. No formation energy was checked against a measurement."], "members": [{"member": "Ta_Mo in MoS₂", "note": "HSE06's gap is 2.22 eV. At the charge +1, r²SCAN+rVV10 has another shape or spin than HSE06, and rev-vdW-DF2 starts from that.", "HSE06": -1.28, "screened hybrid": -1.24, "r²SCAN+rVV10": -1.17, "rev-vdW-DF2": -1.14}, {"member": "Ta_W in WS₂", "note": "HSE06's gap is 2.36 eV. The defect overlaps its images, so this value depends on the cell's size. In r²SCAN+rVV10 it moves by -0.12 eV from Γ to the zone's boundary.", "HSE06": -1.43, "screened hybrid": -1.39, "r²SCAN+rVV10": -1.26}, {"member": "Ta_W in WSe₂", "note": "HSE06's gap is 2.08 eV. The defect overlaps its images, so this value depends on the cell's size.", "HSE06": -1.26, "screened hybrid": -1.21}, {"member": "Ta_Mo in MoSe₂", "note": "HSE06's gap is 1.98 eV. The defect overlaps its images, so this value depends on the cell's size. In r²SCAN+rVV10 it moves by -0.19 eV from Γ to the zone's boundary.", "HSE06": -1.22, "screened hybrid": -1.15, "r²SCAN+rVV10": -1.03, "rev-vdW-DF2": -0.99}, {"member": "Ta_Mo in MoTe₂", "note": "HSE06's gap is 1.57 eV. The defect overlaps its images, so this value depends on the cell's size. In r²SCAN+rVV10 it moves by -0.13 eV from Γ to the zone's boundary.", "HSE06": -0.96, "screened hybrid": -0.88, "r²SCAN+rVV10": -0.8, "rev-vdW-DF2": -0.76}, {"member": "Ta_B in h-BN", "note": "HSE06's gap is 5.67 eV.", "HSE06": -0.44, "screened hybrid": -0.29, "r²SCAN+rVV10": -0.65, "rev-vdW-DF2": -0.39}, {"member": "Ta_In in InSe", "note": "HSE06's gap is 2.27 eV.", "HSE06": -0.06, "screened hybrid": -0.12, "r²SCAN+rVV10": -0.14, "rev-vdW-DF2": 0.14}, {"member": "Ta_Hf in HfS₂", "note": "HSE06's gap is 2.18 eV.", "HSE06": 0.4, "screened hybrid": 0.37, "r²SCAN+rVV10": 0.34, "rev-vdW-DF2": 0.25}, {"member": "Ta_Zr in ZrS₂", "note": "HSE06's gap is 2.05 eV.", "HSE06": 0.56, "screened hybrid": 0.53, "r²SCAN+rVV10": 0.44, "rev-vdW-DF2": 0.29}, {"member": "Ta_Hf in HfSe₂", "note": "HSE06's gap is 1.36 eV.", "HSE06": 0.09, "screened hybrid": 0.07, "r²SCAN+rVV10": 0.06, "rev-vdW-DF2": -0.01}, {"member": "Ta_Zr in ZrSe₂", "note": "HSE06's gap is 1.21 eV.", "HSE06": 0.23, "screened hybrid": 0.21, "r²SCAN+rVV10": 0.15, "rev-vdW-DF2": 0.03}, {"member": "Ta_Pt in PtSe₂", "note": "HSE06's gap is 1.98 eV.", "HSE06": 0.07, "screened hybrid": 0.11, "r²SCAN+rVV10": 0.08, "rev-vdW-DF2": 0.07}, {"member": "Ta_Pt in PtS₂", "note": "HSE06's gap is 2.69 eV.", "HSE06": 0.23, "screened hybrid": 0.22, "r²SCAN+rVV10": 0.2, "rev-vdW-DF2": 0.17}, {"member": "Ta_Sn in SnS₂", "note": "HSE06's gap is 2.52 eV.", "HSE06": 0.18, "screened hybrid": 0.16, "r²SCAN+rVV10": 0.11, "rev-vdW-DF2": 0.07}, {"member": "Ta_Sn in SnSe₂", "note": "HSE06's gap is 1.52 eV.", "HSE06": 0.06, "screened hybrid": 0.05, "r²SCAN+rVV10": -0.02, "rev-vdW-DF2": -0.11}, {"member": "Ta_Pd in PdSe₂", "note": "HSE06's gap is 2.21 eV.", "HSE06": -0.39, "screened hybrid": -0.43, "r²SCAN+rVV10": -0.46, "rev-vdW-DF2": -0.43}, {"member": "Ta_Ga in GaSe", "note": "HSE06's gap is 2.85 eV.", "HSE06": -0.49, "screened hybrid": -0.57, "r²SCAN+rVV10": -0.59, "rev-vdW-DF2": -0.2}, {"member": "Ta_Ga in GaS", "note": "HSE06's gap is 3.24 eV.", "HSE06": -0.45, "screened hybrid": -0.52, "r²SCAN+rVV10": -0.51, "rev-vdW-DF2": -0.33}, {"member": "Ta_Mo in MoSi₂N₄", "note": "HSE06's gap is 2.28 eV. The defect overlaps its images, so this value depends on the cell's size.", "HSE06": -1.31, "screened hybrid": -1.29}, {"member": "Ta_W in WSi₂N₄", "note": "No such level was found in or near the gap."}, {"member": "Ta_Mo in MoSSe", "note": "HSE06's gap is 2.10 eV.", "HSE06": -1.2, "screened hybrid": -1.15, "r²SCAN+rVV10": -1.07}, {"member": "Ta_W in WSSe", "note": "HSE06's gap is 2.24 eV. The defect overlaps its images, so this value depends on the cell's size. In r²SCAN+rVV10 it moves by -0.12 eV from Γ to the zone's boundary. At the charge +1, r²SCAN+rVV10 has another shape or spin than HSE06, and rev-vdW-DF2 starts from that.", "HSE06": -1.33, "screened hybrid": -1.29, "r²SCAN+rVV10": -1.2, "rev-vdW-DF2": -1.15}, {"member": "Ta_W in WTe₂", "note": "HSE06's gap is 1.53 eV. The defect overlaps its images, so this value depends on the cell's size. In r²SCAN+rVV10 it moves by -0.18 eV from Γ to the zone's boundary.", "HSE06": -0.93, "screened hybrid": -0.88, "r²SCAN+rVV10": -0.8}, {"member": "Ta_Pd in PdS₂", "note": "HSE06's gap is 2.19 eV.", "HSE06": -0.34, "screened hybrid": -0.36, "r²SCAN+rVV10": -0.41, "rev-vdW-DF2": -0.42}, {"member": "Ta_Zr in ZrNCl", "note": "HSE06's gap is 2.89 eV. A carrier spreads over the cell, so this is a shallow, band-like level whose depth is mostly set by the cell's size, above all in the screened hybrid. In r²SCAN+rVV10 it moves by +0.23 eV from Γ to the zone's boundary.", "HSE06": 1.04, "screened hybrid": 1.12, "r²SCAN+rVV10": 0.75, "rev-vdW-DF2": 0.62}, {"member": "Ta_Ti in TiS₃", "note": "HSE06's gap is 1.09 eV. The defect overlaps its images, so this value depends on the cell's size. In r²SCAN+rVV10 it moves by +0.18 eV from Γ to the zone's boundary. In rev-vdW-DF2 a carrier spreads over the cell, unlike in HSE06.", "HSE06": 0.06, "screened hybrid": 0.01, "r²SCAN+rVV10": -0.08, "rev-vdW-DF2": -0.18}], "agreement": {"margin": 0.1, "all methods": {"on_each_member's_sign": {"agree": 18, "disagree": 1, "too_close_to_tell": 6}, "on_each_pair's_order": {"agree": 249, "disagree": 9, "too_close_to_tell": 42}}, "screened hybrid against HSE06": {"on_each_member's_sign": {"agree": 20, "disagree": 0, "too_close_to_tell": 5}, "on_each_pair's_order": {"agree": 265, "disagree": 0, "too_close_to_tell": 35}, "mean_difference": 0.01, "mean_absolute_difference_as_percent_of_the_mean_size": 7.3, "mean_absolute_difference_in_changes_between_members_as_percent_of_their_mean_size": 7.8}, "r²SCAN+rVV10 against HSE06": {"on_each_member's_sign": {"agree": 18, "disagree": 0, "too_close_to_tell": 5}, "on_each_pair's_order": {"agree": 222, "disagree": 0, "too_close_to_tell": 31}, "mean_difference": -0.02, "mean_absolute_difference_as_percent_of_the_mean_size": 18.8, "mean_absolute_difference_in_changes_between_members_as_percent_of_their_mean_size": 18.2}, "rev-vdW-DF2 against HSE06": {"on_each_member's_sign": {"agree": 13, "disagree": 0, "too_close_to_tell": 7}, "on_each_pair's_order": {"agree": 153, "disagree": 5, "too_close_to_tell": 32}, "mean_difference": -0.0215, "mean_absolute_difference_as_percent_of_the_mean_size": 32.9, "mean_absolute_difference_in_changes_between_members_as_percent_of_their_mean_size": 31.3}}}, {"quantity": "the (0/-1) level, in eV above the middle of each method's own gap", "methods_and_checks": ["Plane-wave DFT, of single defects or pairs in free-standing monolayers, in cells of 72 to 252 sites at Γ, with no spin–orbit coupling. Each charge's lowest shape and spin was searched for, and charged cells are corrected to a lone defect. HSE06, r²SCAN+rVV10 and rev-vdW-DF2 are relaxed on their own lattices. The screened hybrid, whose exact exchange follows the sheet's screening, is a single point on HSE06's structure. X_Y is X on a site of Y, v a vacancy, ad an adatom and i an interstitial. The levels missed their lab check, by about 15% of the gap against 12 that were measured on substrates, and ordered those no better than chance. HSE06's type of doping was right in 24 of 26 cases. No formation energy was checked against a measurement."], "members": [{"member": "Ta_Mo in MoS₂", "note": "HSE06's gap is 2.22 eV.", "HSE06": -0.44, "screened hybrid": -0.4, "r²SCAN+rVV10": -0.34, "rev-vdW-DF2": -0.37}, {"member": "Ta_W in WS₂", "note": "HSE06's gap is 2.36 eV. In r²SCAN+rVV10 with spin–orbit coupling a carrier spreads over the cell, unlike in HSE06.", "HSE06": -0.55, "screened hybrid": -0.51, "r²SCAN+rVV10": -0.44, "rev-vdW-DF2": -0.44}, {"member": "Ta_W in WSe₂", "note": "HSE06's gap is 2.08 eV. The defect overlaps its images, so this value depends on the cell's size. In r²SCAN+rVV10 it moves by -0.13 eV from Γ to the zone's boundary. In rev-vdW-DF2 and r²SCAN+rVV10 with spin–orbit coupling a carrier spreads over the cell, unlike in HSE06.", "HSE06": -0.51, "screened hybrid": -0.47, "r²SCAN+rVV10": -0.4, "rev-vdW-DF2": -0.36}, {"member": "Ta_Mo in MoSe₂", "note": "HSE06's gap is 1.98 eV.", "HSE06": -0.42, "screened hybrid": -0.38, "r²SCAN+rVV10": -0.33, "rev-vdW-DF2": -0.32}, {"member": "Ta_Mo in MoTe₂", "note": "HSE06's gap is 1.57 eV.", "HSE06": -0.29, "screened hybrid": -0.24, "r²SCAN+rVV10": -0.21, "rev-vdW-DF2": -0.21}, {"member": "Ta_B in h-BN", "note": "HSE06's gap is 5.67 eV. In rev-vdW-DF2 electrons reach far into the cell's vacuum, so that state may not be bound.", "HSE06": 2.25, "screened hybrid": 2.42, "r²SCAN+rVV10": 1.94, "rev-vdW-DF2": 2.1}, {"member": "Ta_In in InSe", "note": "HSE06's gap is 2.27 eV.", "HSE06": 1.37, "screened hybrid": 1.47, "r²SCAN+rVV10": 1.18, "rev-vdW-DF2": 0.95}, {"member": "Ta_Hf in HfS₂", "note": "HSE06's gap is 2.18 eV. The defect overlaps its images, so this value depends on the cell's size. In r²SCAN+rVV10 it moves by +0.17 eV from Γ to the zone's boundary.", "HSE06": 0.96, "screened hybrid": 0.94, "r²SCAN+rVV10": 0.82, "rev-vdW-DF2": 0.68}, {"member": "Ta_Zr in ZrS₂", "note": "HSE06's gap is 2.05 eV.", "HSE06": 1.0, "screened hybrid": 0.98, "r²SCAN+rVV10": 0.87}, {"member": "Ta_Hf in HfSe₂", "note": "HSE06's gap is 1.36 eV.", "HSE06": 0.56, "screened hybrid": 0.54, "r²SCAN+rVV10": 0.46, "rev-vdW-DF2": 0.33}, {"member": "Ta_Zr in ZrSe₂", "note": "HSE06's gap is 1.21 eV.", "HSE06": 0.57, "screened hybrid": 0.56, "r²SCAN+rVV10": 0.48}, {"member": "Ta_Pt in PtSe₂", "note": "HSE06's gap is 1.98 eV. At the charge -1, r²SCAN+rVV10 has another shape or spin than HSE06, and rev-vdW-DF2 starts from that.", "HSE06": 0.95, "screened hybrid": 0.96, "r²SCAN+rVV10": 0.9, "rev-vdW-DF2": 0.85}, {"member": "Ta_Pt in PtS₂", "note": "HSE06's gap is 2.69 eV.", "HSE06": 1.11, "screened hybrid": 1.11, "r²SCAN+rVV10": 1.11, "rev-vdW-DF2": 1.02}, {"member": "Ta_Sn in SnS₂", "note": "HSE06's gap is 2.52 eV.", "HSE06": 0.95, "screened hybrid": 0.97, "r²SCAN+rVV10": 0.83, "rev-vdW-DF2": 0.76}, {"member": "Ta_Sn in SnSe₂", "note": "HSE06's gap is 1.52 eV.", "HSE06": 0.64, "screened hybrid": 0.65, "r²SCAN+rVV10": 0.55, "rev-vdW-DF2": 0.45}, {"member": "Ta_Pd in PdSe₂", "note": "HSE06's gap is 2.21 eV.", "HSE06": 0.67, "screened hybrid": 0.59, "r²SCAN+rVV10": 0.49, "rev-vdW-DF2": 0.45}, {"member": "Ta_Ga in GaSe", "note": "HSE06's gap is 2.85 eV.", "HSE06": 1.05, "screened hybrid": 1.15, "r²SCAN+rVV10": 0.89, "rev-vdW-DF2": 0.76}, {"member": "Ta_Ga in GaS", "note": "HSE06's gap is 3.24 eV.", "HSE06": 1.18, "screened hybrid": 1.29, "r²SCAN+rVV10": 1.05, "rev-vdW-DF2": 0.76}, {"member": "Ta_Mo in MoSi₂N₄", "note": "HSE06's gap is 2.28 eV.", "HSE06": -0.56, "screened hybrid": -0.54, "r²SCAN+rVV10": -0.48, "rev-vdW-DF2": -0.43}, {"member": "Ta_W in WSi₂N₄", "note": "HSE06's gap is 2.64 eV.", "HSE06": -0.76, "screened hybrid": -0.72, "r²SCAN+rVV10": -0.65, "rev-vdW-DF2": -0.58}, {"member": "Ta_Mo in MoSSe", "note": "HSE06's gap is 2.10 eV.", "HSE06": -0.39, "screened hybrid": -0.35, "r²SCAN+rVV10": -0.31, "rev-vdW-DF2": -0.33}, {"member": "Ta_W in WSSe", "note": "HSE06's gap is 2.24 eV. In r²SCAN+rVV10 with spin–orbit coupling a carrier spreads over the cell, unlike in HSE06.", "HSE06": -0.51, "screened hybrid": -0.47, "r²SCAN+rVV10": -0.41, "rev-vdW-DF2": -0.4}, {"member": "Ta_W in WTe₂", "note": "HSE06's gap is 1.53 eV. In r²SCAN+rVV10 with spin–orbit coupling a carrier spreads over the cell, unlike in HSE06.", "HSE06": -0.32, "screened hybrid": -0.28, "r²SCAN+rVV10": -0.22, "rev-vdW-DF2": -0.2}, {"member": "Ta_Pd in PdS₂", "note": "HSE06's gap is 2.19 eV. At the charge -1 the same atoms were 0.5 eV lower as another defect, in r²SCAN+rVV10's rough search, though against the neutral state the counted one then gained most of that in the main cell.", "HSE06": 0.79, "screened hybrid": 0.68, "r²SCAN+rVV10": 0.5, "rev-vdW-DF2": 0.42}, {"member": "Ta_Zr in ZrNCl", "note": "No such level was found in or near the gap."}, {"member": "Ta_Ti in TiS₃", "note": "No such level was found in or near the gap."}], "agreement": {"margin": 0.1, "all methods": {"on_each_member's_sign": {"agree": 24, "disagree": 0}, "on_each_pair's_order": {"agree": 226, "disagree": 1, "too_close_to_tell": 49}}, "screened hybrid against HSE06": {"on_each_member's_sign": {"agree": 24, "disagree": 0}, "on_each_pair's_order": {"agree": 239, "disagree": 0, "too_close_to_tell": 37}, "mean_difference": 0.0271, "mean_absolute_difference_as_percent_of_the_mean_size": 6.2, "mean_absolute_difference_in_changes_between_members_as_percent_of_their_mean_size": 6.9}, "r²SCAN+rVV10 against HSE06": {"on_each_member's_sign": {"agree": 24, "disagree": 0}, "on_each_pair's_order": {"agree": 233, "disagree": 0, "too_close_to_tell": 43}, "mean_difference": -0.0425, "mean_absolute_difference_as_percent_of_the_mean_size": 15.6, "mean_absolute_difference_in_changes_between_members_as_percent_of_their_mean_size": 16.7}, "rev-vdW-DF2 against HSE06": {"on_each_member's_sign": {"agree": 22, "disagree": 0}, "on_each_pair's_order": {"agree": 190, "disagree": 0, "too_close_to_tell": 41}, "mean_difference": -0.0836, "mean_absolute_difference_as_percent_of_the_mean_size": 23.6, "mean_absolute_difference_in_changes_between_members_as_percent_of_their_mean_size": 24.4}}}]}